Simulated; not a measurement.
{"material": "amorphous B₀.₆Ti₀.₄O₁.₇ on GaAs", "family": "amorphous insulators on silicon, germanium and other cubic channels", "design": {"channel": "GaAs", "host": "B", "guest": "Ti", "share": 0.4, "nitrogen": 0}, "what": "one periodic stack of amorphous B₀.₆Ti₀.₄O₁.₇ and GaAs(001), with two interfaces", "formula": "Ga48Ti23As40B34O109", "method": "A stack is periodic, with two abrupt interfaces on GaAs(001), and has no native oxide, interlayer, hydrogen or fixed charge. Both of the channel's faces end in Ga. The insulator has just enough extra anions to take the electrons of the faces' cut bonds. The insulator was melted and quenched between the faces by the learned potential PET-MAD, with every mass set to 25 u, under restraints that keep the channel whole, its back bonds free of anions, the anions apart and the film unpolarised. Then r²SCAN relaxed it for up to about eight steps at one k-point, with the channel's inner planes held, and lined up the two sides by the potentials at their atoms. The insulator's edges are medians over 6 cells of the glass alone, which PET-MAD quenched and r²SCAN relaxed. They are from PBE0 with 1/ε∞ of exact exchange, in one snapshot of PET-MAD's zero-point and 300 K vibrations. The channel's edges are HSE06's at r²SCAN's lattice, with the valence edge raised as spin–orbit coupling raises r²SCAN's. The code is our DFT code, but for the channel's lattice and spin–orbit shift and the glass's ε∞, which are VASP's.", "check_against_measurements": {"summary": "This method failed its check, against internal photoemission from one group on 12 channels and photoemission from seven groups on silicon. Between channels, a change in the insulator's conduction edge over the channel's valence edge was 0.68 eV off (root mean square), where 0.5 was allowed and predicting no change gives 0.70. A change of insulator was 0.69 eV off for electrons, against 0.64, and 0.87 for holes, against 0.92. Without silica, both were about twice as far off as predicting no change. Against internal photoemission, the conduction edges of insulators other than silica lay 0.5 eV too low on silicon, on average, and 0.5 eV too high on germanium. Barriers for holes were 0.7 eV too high on average, and Al₂O₃'s and HfO₂'s on silicon 0.9 to 2.3 eV too high. Nine of the alloy channels weren't compared, SiGe among them. The channel's gap, which the barrier for electrons subtracts, is unchecked, as are the density, the permittivity and the bonds.", "properties": {}}, "caveats": ["The potential feels no long-range field, and it sets where the ions near the interface end up, and so the interface's dipole. Melting eight pairs again in r²SCAN moved their mean barriers by up to 0.7 eV, and the standard errors leave that out.", "A stack has a gap if r²SCAN gives it over 0.3 eV at its one k-point. The others are averaged in, and the mean is unsound if they are the majority.", "By our own rule, a cell is partly crystallised if its cations' strongest Bragg peak is over half a perfect crystal's. Glassy ones have 0.15 to 0.4 of it, and some lie between.", "The hybrid's gaps of these glasses can miss those of real films by about 2 eV either way. Silica's is 9.9 eV against a measured 8.9 (Afanas'ev and Stesmans, 2000)."], "this_stack": {"electron_barrier_ev": 0.955, "hole_barrier_ev": 4.342, "r2scan_gap_at_one_k_point_ev": 1.123}, "mean_of_all_stacks": {"electron_barrier_ev": 1.27, "hole_barrier_ev": 4.026, "percent_with_a_gap": 90.0}, "partly_crystallised": false, "strongest_bragg_peak_of_the_cations": 0.145, "mean_atom_of_the_channel_faces": {"bonds_to_insulator_anions": 2.312, "bonds_to_insulator_cations": 0.062, "bonds_along_the_face": 0.0, "share_with_under_four_bonds": 0.0}, "largest_force_left_ev_angstrom": 0.089, "quench_ps": 15.0, "structure_from_learned_potential": {"lattice_angstrom": [[11.336, 0.0, 0.0], [0.0, 11.336, 0.0], [0.0, 0.0, 33.771]], "sites_fractional": [["Ga", 0.0294, 0.0098, 0.4209], ["Ga", 0.263, 0.2656, 0.4085], ["Ga", 0.007, 0.4879, 0.4204], ["Ga", 0.2724, 0.7509, 0.4242], ["Ga", 0.4797, 0.9734, 0.422], ["Ga", 0.7851, 0.2675, 0.423], ["Ga", 0.4977, 0.5015, 0.4114], ["Ga", 0.7419, 0.7209, 0.4169], ["As", 0.121, 0.3754, 0.3725], ["As", 0.3832, 0.1171, 0.3769], ["As", 0.1347, 0.8679, 0.3801], ["As", 0.3774, 0.6338, 0.3743], ["As", 0.6348, 0.367, 0.3787], ["As", 0.881, 0.1191, 0.3814], ["As", 0.6258, 0.8696, 0.3803], ["As", 0.8882, 0.6217, 0.3773], ["Ga", 0.9953, 0.2454, 0.335], ["Ga", 0.2511, 0.9969, 0.3363], ["Ga", 0.0048, 0.7532, 0.3364], ["Ga", 0.2513, 0.5034, 0.3347], ["Ga", 0.5052, 0.2482, 0.3362], ["Ga", 0.7486, 0.9999, 0.338], ["Ga", 0.504, 0.7552, 0.3344], ["Ga", 0.7542, 0.4986, 0.3367], ["As", 0.125, 0.125, 0.2937], ["As", 0.375, 0.375, 0.2937], ["As", 0.125, 0.625, 0.2937], ["As", 0.375, 0.875, 0.2937], ["As", 0.625, 0.125, 0.2937], ["As", 0.875, 0.375, 0.2937], ["As", 0.625, 0.625, 0.2937], ["As", 0.875, 0.875, 0.2937], ["Ga", 0.0, 0.0, 0.2518], ["Ga", 0.25, 0.25, 0.2518], ["Ga", 0.0, 0.5, 0.2518], ["Ga", 0.25, 0.75, 0.2518], ["Ga", 0.5, 0.0, 0.2518], ["Ga", 0.75, 0.25, 0.2518], ["Ga", 0.5, 0.5, 0.2518], ["Ga", 0.75, 0.75, 0.2518], ["As", 0.125, 0.375, 0.2098], ["As", 0.375, 0.125, 0.2098], ["As", 0.125, 0.875, 0.2098], ["As", 0.375, 0.625, 0.2098], ["As", 0.625, 0.375, 0.2098], ["As", 0.875, 0.125, 0.2098], ["As", 0.625, 0.875, 0.2098], ["As", 0.875, 0.625, 0.2098], ["Ga", 0.0, 0.25, 0.1678], ["Ga", 0.25, 0.0, 0.1678], ["Ga", 0.0, 0.75, 0.1678], ["Ga", 0.25, 0.5, 0.1678], ["Ga", 0.5, 0.25, 0.1678], ["Ga", 0.75, 0.0, 0.1678], ["Ga", 0.5, 0.75, 0.1678], ["Ga", 0.75, 0.5, 0.1678], ["As", 0.125, 0.125, 0.1259], ["As", 0.375, 0.375, 0.1259], ["As", 0.125, 0.625, 0.1259], ["As", 0.375, 0.875, 0.1259], ["As", 0.625, 0.125, 0.1259], ["As", 0.875, 0.375, 0.1259], ["As", 0.625, 0.625, 0.1259], ["As", 0.875, 0.875, 0.1259], ["Ga", 0.0028, 0.0012, 0.0838], ["Ga", 0.2436, 0.2512, 0.0827], ["Ga", 0.9953, 0.5056, 0.0836], ["Ga", 0.2464, 0.7522, 0.0846], ["Ga", 0.49, 0.0096, 0.0829], ["Ga", 0.7438, 0.2526, 0.0844], ["Ga", 0.5012, 0.5017, 0.0847], ["Ga", 0.7467, 0.7501, 0.0853], ["As", 0.1219, 0.3843, 0.0411], ["As", 0.3545, 0.1258, 0.0367], ["As", 0.1368, 0.8857, 0.0412], ["As", 0.3834, 0.6349, 0.0452], ["As", 0.6142, 0.3727, 0.0413], ["As", 0.8762, 0.1354, 0.0436], ["As", 0.6122, 0.8701, 0.0472], ["As", 0.8581, 0.6184, 0.0412], ["Ga", 0.9667, 0.2913, 0.0013], ["Ga", 0.2926, 0.9702, 0.9807], ["Ga", 0.9783, 0.7721, 0.0142], ["Ga", 0.2626, 0.509, 0.0054], ["Ga", 0.4611, 0.2802, 0.9984], ["Ga", 0.7466, 0.9943, 0.0135], ["Ga", 0.4738, 0.7776, 0.9963], ["Ga", 0.7449, 0.4749, 0.9952], ["O", 0.5114, 0.2395, 0.4673], ["B", 0.7349, 0.649, 0.7229], ["O", 0.009, 0.4793, 0.8275], ["O", 0.7612, 0.456, 0.7905], ["B", 0.6708, 0.3817, 0.7822], ["O", 0.9077, 0.2871, 0.7467], ["B", 0.1822, 0.1617, 0.4707], ["O", 0.3484, 0.0253, 0.9265], ["O", 0.1798, 0.1508, 0.5995], ["Ti", 0.4086, 0.3858, 0.7601], ["O", 0.2795, 0.4657, 0.5009], ["O", 0.6808, 0.7484, 0.7358], ["Ti", 0.061, 0.6464, 0.8431], ["Ti", 0.5086, 0.8824, 0.6392], ["O", 0.5102, 0.7642, 0.6756], ["O", 0.3737, 0.5272, 0.5706], ["O", 0.4673, 0.9478, 0.9836], ["O", 0.6399, 0.6037, 0.4357], ["B", 0.2251, 0.7236, 0.9572], ["Ti", 0.4071, 0.3123, 0.664], ["O", 0.8831, 0.0512, 0.6612], ["B", 0.074, 0.3774, 0.8277], ["B", 0.706, 0.9649, 0.9283], ["B", 0.8286, 0.3986, 0.4798], ["B", 0.2276, 0.6221, 0.6611], ["B", 0.8575, 0.4686, 0.6576], ["Ti", 0.5136, 0.0472, 0.9425], ["B", 0.5202, 0.748, 0.5596], ["O", 0.1846, 0.5655, 0.8688], ["O", 0.3702, 0.8668, 0.4448], ["O", 0.6907, 0.198, 0.6232], ["Ti", 0.3108, 0.9664, 0.8765], ["B", 0.215, 0.2126, 0.7427], ["Ti", 0.1307, 0.8005, 0.5452], ["O", 0.7339, 0.3176, 0.7096], ["O", 0.5679, 0.0863, 0.8034], ["B", 0.1317, 0.8928, 0.8247], ["Ti", 0.8919, 0.8597, 0.4939], ["O", 0.9931, 0.7095, 0.8874], ["O", 0.319, 0.3132, 0.6092], ["B", 0.9487, 0.9637, 0.6773], ["O", 0.301, 0.5851, 0.6311], ["O", 0.5117, 0.0096, 0.4742], ["O", 0.1654, 0.3616, 0.8538], ["O", 0.9584, 0.1888, 0.5486], ["O", 0.8249, 0.8685, 0.6119], ["O", 0.5569, 0.6985, 0.9597], ["O", 0.0721, 0.9468, 0.5654], ["Ti", 0.5264, 0.7988, 0.7269], ["O", 0.0029, 0.9363, 0.4663], ["B", 0.0909, 0.1144, 0.9579], ["O", 0.3939, 0.0484, 0.8402], ["B", 0.5016, 0.5283, 0.5703], ["O", 0.405, 0.0257, 0.5373], ["B", 0.2942, 0.6075, 0.5916], ["O", 0.3864, 0.9804, 0.6501], ["O", 0.9214, 0.6692, 0.8118], ["O", 0.9117, 0.4091, 0.6888], ["O", 0.0133, 0.7557, 0.5159], ["O", 0.1414, 0.55, 0.6745], ["O", 0.6147, 0.9805, 0.9031], ["O", 0.785, 0.271, 0.4798], ["O", 0.6444, 0.5084, 0.9551], ["O", 0.4405, 0.6865, 0.823], ["O", 0.851, 0.6217, 0.7324], ["O", 0.2455, 0.857, 0.5145], ["B", 0.213, 0.5407, 0.4742], ["O", 0.4294, 0.4228, 0.7043], ["O", 0.6733, 0.5677, 0.7], ["Ti", 0.9621, 0.3727, 0.5545], ["B", 0.8508, 0.3324, 0.7144], ["O", 0.3697, 0.3933, 0.4225], ["B", 0.5587, 0.2063, 0.7979], ["O", 0.3804, 0.5192, 0.7875], ["O", 0.9748, 0.7196, 0.6049], ["O", 0.2698, 0.1045, 0.7373], ["O", 0.8035, 0.8922, 0.9234], ["O", 0.9632, 0.7738, 0.952], ["B", 0.371, 0.4542, 0.934], ["O", 0.8045, 0.7821, 0.4607], ["O", 0.3889, 0.8316, 0.8681], ["O", 0.1009, 0.9602, 0.7925], ["O", 0.4766, 0.1932, 0.6935], ["O", 0.1262, 0.133, 0.4362], ["B", 0.182, 0.7807, 0.706], ["O", 0.2013, 0.6124, 0.9689], ["O", 0.8043, 0.8394, 0.5421], ["Ti", 0.3968, 0.9002, 0.5034], ["Ti", 0.4093, 0.354, 0.475], ["O", 0.2212, 0.6803, 0.5732], ["B", 0.2542, 0.2149, 0.6219], ["O", 0.6316, 0.1645, 0.5373], ["O", 0.8652, 0.3869, 0.978], ["O", 0.5825, 0.4171, 0.7555], ["O", 0.292, 0.4183, 0.9062], ["O", 0.976, 0.8571, 0.6588], ["O", 0.2677, 0.245, 0.4637], ["O", 0.7848, 0.0299, 0.5743], ["Ti", 0.0962, 0.1014, 0.5555], ["O", 0.2619, 0.6457, 0.4648], ["O", 0.2777, 0.1928, 0.6616], ["O", 0.7356, 0.4832, 0.4864], ["O", 0.1398, 0.7733, 0.8226], ["O", 0.9127, 0.5773, 0.651], ["O", 0.1642, 0.1183, 0.5075], ["O", 0.3595, 0.402, 0.9732], ["O", 0.688, 0.0267, 0.9633], ["O", 0.1596, 0.952, 0.8592], ["Ti", 0.7939, 0.1527, 0.5245], ["B", 0.216, 0.4525, 0.876], ["B", 0.0126, 0.2633, 0.7643], ["O", 0.6362, 0.9706, 0.6505], ["O", 0.43, 0.6956, 0.7527], ["Ti", 0.6789, 0.3452, 0.6007], ["O", 0.2612, 0.3184, 0.7474], ["O", 0.6603, 0.2732, 0.7998], ["O", 0.9934, 0.9801, 0.7144], ["O", 0.8564, 0.8815, 0.9931], ["B", 0.5534, 0.5828, 0.9487], ["O", 0.9681, 0.5118, 0.5867], ["O", 0.4994, 0.888, 0.8105], ["Ti", 0.8991, 0.5414, 0.7844], ["O", 0.1334, 0.3536, 0.5554], ["O", 0.157, 0.7726, 0.9276], ["Ti", 0.0149, 0.5863, 0.7078], ["O", 0.8168, 0.0302, 0.4974], ["O", 0.1081, 0.5002, 0.4614], ["O", 0.5606, 0.4263, 0.5722], ["O", 0.0442, 0.2884, 0.8019], ["O", 0.5114, 0.1979, 0.9548], ["B", 0.9258, 0.8149, 0.625], ["O", 0.2172, 0.8889, 0.7199], ["O", 0.4845, 0.7774, 0.5228], ["O", 0.453, 0.2592, 0.7906], ["O", 0.8759, 0.4033, 0.4383], ["O", 0.2494, 0.7312, 0.6768], ["O", 0.0857, 0.7253, 0.7213], ["Ti", 0.7528, 0.0554, 0.629], ["O", 0.3879, 0.2781, 0.5286], ["B", 0.6416, 0.5226, 0.4666], ["O", 0.4776, 0.955, 0.7252], ["B", 0.0418, 0.7485, 0.9203], ["B", 0.4178, 0.6346, 0.7872], ["O", 0.761, 0.4359, 0.6385], ["O", 0.5266, 0.4796, 0.4709], ["O", 0.8023, 0.3328, 0.5679], ["B", 0.4872, 0.009, 0.8175], ["O", 0.9239, 0.415, 0.5073], ["O", 0.521, 0.8292, 0.5893], ["Ti", 0.1245, 0.0015, 0.7425], ["Ti", 0.3892, 0.06, 0.6967], ["B", 0.8049, 0.909, 0.5727], ["O", 0.041, 0.2134, 0.9574], ["O", 0.4526, 0.5393, 0.9288], ["Ti", 0.2856, 0.3811, 0.5511], ["B", 0.9532, 0.6016, 0.6115], ["O", 0.5548, 0.6345, 0.5688], ["O", 0.3076, 0.8, 0.9738], ["O", 0.1375, 0.014, 0.9599], ["Ti", 0.4977, 0.1382, 0.5121], ["O", 0.0323, 0.5075, 0.7521], ["Ti", 0.6131, 0.4223, 0.6967], ["B", 0.4443, 0.8021, 0.8333], ["O", 0.5501, 0.3683, 0.6469], ["O", 0.0925, 0.1907, 0.7435], ["B", 0.8687, 0.8525, 0.954]]}, "structure_after_r2scan": {"lattice_angstrom": [[11.336, 0.0, 0.0], [0.0, 11.336, 0.0], [0.0, 0.0, 33.771]], "sites_fractional": [["Ga", 0.0276, 0.0106, 0.4192], ["Ga", 0.2608, 0.2653, 0.4079], ["Ga", 0.0043, 0.4899, 0.4201], ["Ga", 0.2699, 0.7531, 0.4237], ["Ga", 0.4768, 0.9754, 0.4201], ["Ga", 0.7835, 0.2696, 0.422], ["Ga", 0.4963, 0.5021, 0.4103], ["Ga", 0.7394, 0.7204, 0.4168], ["As", 0.1189, 0.3765, 0.3727], ["As", 0.381, 0.1189, 0.3761], ["As", 0.1336, 0.8685, 0.3792], ["As", 0.3753, 0.6349, 0.3742], ["As", 0.6337, 0.3675, 0.3783], ["As", 0.8786, 0.1202, 0.381], ["As", 0.625, 0.87, 0.3804], ["As", 0.887, 0.6237, 0.3773], ["Ga", 0.9951, 0.2454, 0.3348], ["Ga", 0.2503, 0.9968, 0.3357], ["Ga", 0.0042, 0.7533, 0.3358], ["Ga", 0.2506, 0.5031, 0.3347], ["Ga", 0.5046, 0.2487, 0.3357], ["Ga", 0.7481, 0.9991, 0.3375], ["Ga", 0.5038, 0.755, 0.3343], ["Ga", 0.7543, 0.4994, 0.3365], ["As", 0.125, 0.125, 0.2937], ["As", 0.375, 0.375, 0.2937], ["As", 0.125, 0.625, 0.2937], ["As", 0.375, 0.875, 0.2937], ["As", 0.625, 0.125, 0.2937], ["As", 0.875, 0.375, 0.2937], ["As", 0.625, 0.625, 0.2937], ["As", 0.875, 0.875, 0.2937], ["Ga", 0.0, 0.0, 0.2518], ["Ga", 0.25, 0.25, 0.2518], ["Ga", 0.0, 0.5, 0.2518], ["Ga", 0.25, 0.75, 0.2518], ["Ga", 0.5, 0.0, 0.2518], ["Ga", 0.75, 0.25, 0.2518], ["Ga", 0.5, 0.5, 0.2518], ["Ga", 0.75, 0.75, 0.2518], ["As", 0.125, 0.375, 0.2098], ["As", 0.375, 0.125, 0.2098], ["As", 0.125, 0.875, 0.2098], ["As", 0.375, 0.625, 0.2098], ["As", 0.625, 0.375, 0.2098], ["As", 0.875, 0.125, 0.2098], ["As", 0.625, 0.875, 0.2098], ["As", 0.875, 0.625, 0.2098], ["Ga", 0.0, 0.25, 0.1678], ["Ga", 0.25, 0.0, 0.1678], ["Ga", 0.0, 0.75, 0.1678], ["Ga", 0.25, 0.5, 0.1678], ["Ga", 0.5, 0.25, 0.1678], ["Ga", 0.75, 0.0, 0.1678], ["Ga", 0.5, 0.75, 0.1678], ["Ga", 0.75, 0.5, 0.1678], ["As", 0.125, 0.125, 0.1259], ["As", 0.375, 0.375, 0.1259], ["As", 0.125, 0.625, 0.1259], ["As", 0.375, 0.875, 0.1259], ["As", 0.625, 0.125, 0.1259], ["As", 0.875, 0.375, 0.1259], ["As", 0.625, 0.625, 0.1259], ["As", 0.875, 0.875, 0.1259], ["Ga", 0.0034, 0.0012, 0.0839], ["Ga", 0.2436, 0.2514, 0.0825], ["Ga", 0.996, 0.5047, 0.0837], ["Ga", 0.2474, 0.752, 0.0846], ["Ga", 0.4908, 0.0091, 0.0831], ["Ga", 0.7443, 0.2526, 0.0843], ["Ga", 0.5019, 0.5008, 0.0847], ["Ga", 0.7479, 0.7488, 0.0852], ["As", 0.1224, 0.3844, 0.0406], ["As", 0.3574, 0.1266, 0.0364], ["As", 0.139, 0.8867, 0.0408], ["As", 0.3863, 0.6358, 0.0451], ["As", 0.6162, 0.3734, 0.0406], ["As", 0.8787, 0.1364, 0.0432], ["As", 0.614, 0.8703, 0.0469], ["As", 0.8591, 0.6166, 0.0403], ["Ga", 0.9675, 0.2917, 0.0007], ["Ga", 0.2967, 0.9713, 0.9815], ["Ga", 0.9812, 0.7712, 0.0154], ["Ga", 0.2633, 0.5108, 0.0059], ["Ga", 0.4638, 0.2809, 0.998], ["Ga", 0.7496, 0.9946, 0.0134], ["Ga", 0.479, 0.7775, 0.9962], ["Ga", 0.7472, 0.4741, 0.994], ["O", 0.5091, 0.2445, 0.4665], ["B", 0.7278, 0.655, 0.7228], ["O", 0.0063, 0.4889, 0.8279], ["O", 0.7557, 0.4713, 0.7915], ["B", 0.6666, 0.3948, 0.7846], ["O", 0.9017, 0.2993, 0.7496], ["B", 0.1789, 0.1627, 0.4701], ["O", 0.3552, 0.0234, 0.9251], ["O", 0.1705, 0.1532, 0.5991], ["Ti", 0.4025, 0.3877, 0.7634], ["O", 0.2755, 0.4683, 0.5012], ["O", 0.6709, 0.7552, 0.7336], ["Ti", 0.0645, 0.6532, 0.8437], ["Ti", 0.473, 0.8671, 0.6346], ["O", 0.4979, 0.7577, 0.6735], ["O", 0.3716, 0.5267, 0.5718], ["O", 0.473, 0.9488, 0.9823], ["O", 0.6392, 0.5997, 0.4345], ["B", 0.2301, 0.7258, 0.9575], ["Ti", 0.4045, 0.3001, 0.6638], ["O", 0.8442, 0.0465, 0.6645], ["B", 0.0671, 0.3849, 0.8302], ["B", 0.7123, 0.9672, 0.9281], ["B", 0.8257, 0.3982, 0.4795], ["B", 0.2192, 0.6316, 0.6599], ["B", 0.8541, 0.4742, 0.6595], ["Ti", 0.5203, 0.0484, 0.9426], ["B", 0.5002, 0.7391, 0.5551], ["O", 0.1828, 0.5702, 0.8699], ["O", 0.3662, 0.872, 0.4434], ["O", 0.6745, 0.1953, 0.6208], ["Ti", 0.3183, 0.9669, 0.8762], ["B", 0.2066, 0.2174, 0.7465], ["Ti", 0.1307, 0.8017, 0.5447], ["O", 0.7284, 0.3221, 0.7114], ["O", 0.5771, 0.0937, 0.8041], ["B", 0.1389, 0.8896, 0.8221], ["Ti", 0.8943, 0.8563, 0.4929], ["O", 0.9987, 0.7275, 0.8857], ["O", 0.3173, 0.3077, 0.61], ["B", 0.9263, 0.9717, 0.6789], ["O", 0.2925, 0.587, 0.6313], ["O", 0.5082, 0.0156, 0.4723], ["O", 0.1577, 0.367, 0.8561], ["O", 0.9548, 0.1936, 0.5474], ["O", 0.8187, 0.8682, 0.6119], ["O", 0.5572, 0.698, 0.9583], ["O", 0.0646, 0.9481, 0.5631], ["Ti", 0.5147, 0.7977, 0.7242], ["O", 0.0023, 0.928, 0.463], ["B", 0.0954, 0.1155, 0.957], ["O", 0.405, 0.0509, 0.8412], ["B", 0.499, 0.5266, 0.5691], ["O", 0.402, 0.031, 0.5354], ["B", 0.2905, 0.6082, 0.5916], ["O", 0.3585, 0.973, 0.6469], ["O", 0.9216, 0.6812, 0.8121], ["O", 0.9062, 0.4158, 0.6912], ["O", 0.0169, 0.7526, 0.5151], ["O", 0.1358, 0.562, 0.6764], ["O", 0.6216, 0.9822, 0.9026], ["O", 0.7878, 0.2688, 0.4792], ["O", 0.646, 0.5075, 0.954], ["O", 0.4541, 0.6912, 0.8211], ["O", 0.8446, 0.633, 0.7325], ["O", 0.2451, 0.8584, 0.5138], ["B", 0.2093, 0.5438, 0.4741], ["O", 0.4244, 0.4028, 0.7072], ["O", 0.6684, 0.5698, 0.7008], ["Ti", 0.958, 0.3787, 0.5553], ["B", 0.8449, 0.341, 0.7168], ["O", 0.3666, 0.395, 0.4219], ["B", 0.5628, 0.2134, 0.7998], ["O", 0.3746, 0.5256, 0.7884], ["O", 0.975, 0.7258, 0.6078], ["O", 0.2596, 0.1112, 0.7383], ["O", 0.8097, 0.8938, 0.9235], ["O", 0.9699, 0.7765, 0.952], ["B", 0.3712, 0.4561, 0.9347], ["O", 0.802, 0.7776, 0.4615], ["O", 0.3992, 0.8338, 0.867], ["O", 0.0995, 0.9527, 0.7895], ["O", 0.4676, 0.1715, 0.6869], ["O", 0.1246, 0.1328, 0.4355], ["B", 0.1719, 0.8021, 0.6999], ["O", 0.2048, 0.6145, 0.9685], ["O", 0.8086, 0.8397, 0.5419], ["Ti", 0.3948, 0.9063, 0.5015], ["Ti", 0.4054, 0.3583, 0.4742], ["O", 0.2165, 0.6769, 0.572], ["B", 0.2443, 0.2148, 0.6224], ["O", 0.6335, 0.1605, 0.5347], ["O", 0.867, 0.3859, 0.9762], ["O", 0.5764, 0.4268, 0.7581], ["O", 0.2893, 0.4218, 0.907], ["O", 0.9685, 0.8718, 0.6592], ["O", 0.2646, 0.2461, 0.4635], ["O", 0.7885, 0.0311, 0.5737], ["Ti", 0.0896, 0.1033, 0.5545], ["O", 0.2603, 0.6472, 0.4643], ["O", 0.2615, 0.1935, 0.6626], ["O", 0.7287, 0.477, 0.4862], ["O", 0.1492, 0.7702, 0.8196], ["O", 0.9087, 0.5832, 0.6527], ["O", 0.1593, 0.1192, 0.5069], ["O", 0.3614, 0.4045, 0.9734], ["O", 0.6948, 0.0306, 0.9628], ["O", 0.1702, 0.9515, 0.8551], ["Ti", 0.796, 0.1505, 0.5229], ["B", 0.212, 0.4566, 0.8781], ["B", 0.0036, 0.2701, 0.7678], ["O", 0.6042, 0.9554, 0.6339], ["O", 0.4175, 0.6998, 0.7518], ["Ti", 0.6769, 0.3481, 0.6023], ["O", 0.2522, 0.322, 0.7534], ["O", 0.6607, 0.2855, 0.8019], ["O", 0.9758, 0.9944, 0.715], ["O", 0.8591, 0.88, 0.9934], ["B", 0.5549, 0.582, 0.9479], ["O", 0.9638, 0.519, 0.5879], ["O", 0.5116, 0.8936, 0.8104], ["Ti", 0.8961, 0.5547, 0.7855], ["O", 0.1286, 0.3578, 0.5561], ["O", 0.164, 0.7745, 0.9268], ["Ti", 0.0104, 0.6049, 0.7088], ["O", 0.8219, 0.0282, 0.496], ["O", 0.105, 0.5022, 0.4613], ["O", 0.5581, 0.4253, 0.5738], ["O", 0.0346, 0.2942, 0.8053], ["O", 0.5141, 0.2, 0.954], ["B", 0.9215, 0.8215, 0.6261], ["O", 0.2057, 0.9154, 0.7101], ["O", 0.4946, 0.7904, 0.5194], ["O", 0.4545, 0.2616, 0.7922], ["O", 0.8733, 0.405, 0.4381], ["O", 0.2366, 0.7473, 0.6709], ["O", 0.0811, 0.7474, 0.7189], ["Ti", 0.7298, 0.0498, 0.6259], ["O", 0.386, 0.2822, 0.5285], ["B", 0.6373, 0.5214, 0.4663], ["O", 0.4613, 0.951, 0.7216], ["B", 0.0478, 0.7569, 0.9202], ["B", 0.4158, 0.6397, 0.787], ["O", 0.7614, 0.4378, 0.6393], ["O", 0.5206, 0.4832, 0.4711], ["O", 0.8007, 0.336, 0.5702], ["B", 0.4982, 0.0138, 0.8185], ["O", 0.919, 0.4182, 0.5079], ["O", 0.4534, 0.7916, 0.5882], ["Ti", 0.1103, 0.0121, 0.7415], ["Ti", 0.3632, 0.048, 0.6938], ["B", 0.8069, 0.9093, 0.5722], ["O", 0.0437, 0.2133, 0.957], ["O", 0.4545, 0.5378, 0.9277], ["Ti", 0.2816, 0.3836, 0.5504], ["B", 0.9503, 0.6074, 0.6131], ["O", 0.5516, 0.6294, 0.5599], ["O", 0.3124, 0.8019, 0.9737], ["O", 0.1442, 0.016, 0.9572], ["Ti", 0.4972, 0.1416, 0.5102], ["O", 0.03, 0.5261, 0.7529], ["Ti", 0.6058, 0.4241, 0.6995], ["B", 0.4568, 0.8064, 0.8327], ["O", 0.5483, 0.3707, 0.6499], ["O", 0.0828, 0.1963, 0.747], ["B", 0.8736, 0.8533, 0.9544]]}, "definitions": "The barrier for holes is the channel's valence edge less the insulator's, and that for electrons is the insulator's conduction edge less the channel's. By our own rule, the glass's valence edge passes over one filled level for every 20 anions, which in oxides usually puts it 0.2 to 0.7 eV under the highest, and with nitrogen can put it further. Its conduction edge passes over up to as many empty levels that are spread over fewer than ten atoms.", "run_times": ["r²SCAN and HSE06 on the channel's crystal in our DFT code (8 atoms): 46 s on 16 vCPUs (Intel Xeon).", "melt, quench and vibrations of the glass with PET-MAD, 6 runs (116 atoms): 2,432 to 7,744 s each on 4 vCPUs (AMD EPYC).", "r²SCAN relaxation of the glass in our DFT code, 6 runs (116 atoms): 230 to 611 s each on 16 vCPUs (AMD EPYC, Intel Xeon).", "levels of the glass in our DFT code, once with HSE06 and twice with dielectric-dependent PBE0, 6 runs (116 atoms): 297 to 753 s each on 16 vCPUs (AMD EPYC, Intel Xeon).", "melt and quench of the insulator on the channel with PET-MAD, 10 runs (254 atoms): 1,194 to 2,046 s each on 16 vCPUs (AMD EPYC, Intel Xeon).", "r²SCAN relaxation of the stack in our DFT code, 10 runs (254 atoms): 349 to 674 s each on 16 vCPUs (AMD EPYC, Intel Xeon)."]}